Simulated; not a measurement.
{"formula": "InI2F", "space_group": "Immm", "property": "effective masses", "method": {"name": "r²SCAN+rVV10 without spin–orbit coupling or phonons, as the bare bands' conductivity masses, averaged over each edge's carriers at 300 K", "program": "The DFT code and BoltzTraP2 26.3.1", "known_error": "In our tests against HSE06 with spin–orbit coupling, r²SCAN's mean masses were 8% off for the electrons of 12 semiconductors and 13% off for the holes of nine, which were mostly too light."}, "notes": ["The layers lie in the ab plane.", "A carrier's mass is the harmonic mean over directions.", "The distance to the next band is the least at one k-point, among the states within 0.1 eV of the edge.", "Spin–orbit coupling on its heavy atoms can change the masses markedly.", "Coordinates of k are in the reciprocal axes of the conventional cell.", "The remaining notes are on the crystal's structure and ground state.", "The gap of a halide in r²SCAN+rVV10 is typically 25 to 35% too narrow, by our tests.", "With spin–orbit coupling a gap in r²SCAN+rVV10 is usually too narrow, so it needn't be nearer the real one than the gap without."], "structure": {"cell": {"a": 4.101, "b": 4.261, "c": 13.988}, "sites": [["In", "2a", 0, 0, 0], ["I", "4j", 0.5, 0, 0.1449], ["F", "2d", 0.5, 0, 0.5]], "relaxed_in": "r²SCAN+rVV10", "starting_structure": "a calculated one from the Alexandria database"}, "values": {"electron_mass_mₑ": 0.46, "electron_masses_by_direction_mₑ": {"along c": 0.36, "along a": 0.42, "along b": 0.72}, "electron_mass_within_layers_mₑ": 0.53, "electron_density_of_states_mass_mₑ": 0.74, "effective_density_of_conduction_states_at_300_K_per_cm3": 1.6e+19, "conduction_bottom_at": "near k = (0.41, 0, 1)", "distance_to_the_next_conduction_band_eV": 4.76, "hole_mass_mₑ": 1.4, "hole_masses_by_direction_mₑ": {"along b": 0.57, "along c": 3.0, "along a": 7.5}, "hole_mass_within_layers_mₑ": 1.1, "hole_density_of_states_mass_mₑ": 3.4, "effective_density_of_valence_states_at_300_K_per_cm3": 1.6e+20, "valence_top_at": "near k = (0.29, 0, 1)", "distance_to_the_next_valence_band_eV": 0.13}, "ground_state": {"method": "r²SCAN+rVV10", "program": "dft", "energy_above_hull_meV_per_atom": 22, "magnetic_order": "none"}, "run_times": {"this_property": ["r²SCAN+rVV10 single point with band energies, 7 runs (4 atoms, 72 k-points): from 5 s (bands at 2 k-points) to 17 s (bands at 320 k-points) on 4 vCPUs (Intel Xeon), summing to 77 s.", "BoltzTraP2, band interpolation and Boltzmann transport (4 atoms, 4 bands, 676 irreducible k-points): 29 s on 4 vCPUs (Intel Xeon).", "Together these used 7.1 vCPU-minutes."]}}